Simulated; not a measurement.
{"formula": "Mg2Au3", "space_group": "Fdd2", "property": "Mössbauer parameters", "of": {"nucleus": "197Au"}, "method": {"name": "r²SCAN", "program": "dft", "known_error": "Those of linear gold(I) were 11 to 38% too small, and those of square-planar gold(III) up to 1.9 mm/s off, most of all where the measured one is near zero."}, "notes": ["Spin–orbit coupling is left out, which can move the gradients at and beside Au. In our tests it moved some heavy elements' by next to nothing, and Bi's in Bi₂Se₃ by over half.", "The line was fitted to shifts from −1.47 to +2.45 mm/s, so one outside that range may be further off."], "caution": "The crystal's structure or ground state is in some doubt; see the notes after the results.", "structure": {"cell": {"a": 9.63, "b": 13.869, "c": 5.246}, "sites": [["Mg", "16b", 0.0347, 0.1965, 0], ["Au", "8a", 0, 0, 0.0585], ["Au", "16b", 0.0412, 0.1072, 0.5275]], "relaxed_in": "r²SCAN", "starting_structure": "a calculated one from the Alexandria database"}, "values": {"sites": {"Au1": {"isomer_shift_mm_per_s": null, "quadrupole_splitting_mm_per_s": 1.2, "Vzz_1e21_V_per_m2": 10.8, "asymmetry": 0.57, "Vzz_axis": "at 56° to its shortest bond (to Mg)"}, "Au2": {"isomer_shift_mm_per_s": null, "quadrupole_splitting_mm_per_s": -2.04, "Vzz_1e21_V_per_m2": -18.6, "asymmetry": 0.46, "Vzz_axis": "towards a neighbouring Au"}}}, "ground_state": {"method": "r²SCAN", "program": "dft", "energy_above_hull_meV_per_atom": 30, "magnetic_order": "none"}, "notes_on_the_results": {"notes": ["The parameters are for atoms at rest. Velocities are for the γ ray of 77.3 keV. The splitting has the sign of eQVzz, for the ground level's tabulated quadrupole moment Q of +547 mb (Stone, IAEA, INDC(NDS)-0833, 2021). A site's number counts its element's sites in the structure's order.", "At Au1 the isomer shift comes out as +2.97 mm/s.", "At Au2 the isomer shift comes out as +2.36 mm/s.", "By Löwdin's projections in the DFT code, Au1's d orbitals hold 9.82 electrons, and dxy + dx²−y² − (dxz + dyz)/2 − dz² is −0.01, with z along the axis of Vzz; Au2's d orbitals hold 9.80 electrons, and dxy + dx²−y² − (dxz + dyz)/2 − dz² is +0.03, with z along the axis of Vzz. These counts move charge from anions to cations, so they compare only between sites with like neighbours, and to about 0.03 electron. A positive imbalance makes Vzz more positive, but uneven p orbitals, which aren't counted, often outweigh it.", "The isomer shift is against a source in Pt, from the density at the nucleus by a straight line that is fitted to the measured shifts of 12 sites. It misses those by nearly a fifth of their range, so the shift isn't given as a value.", "The remaining notes are on the crystal's structure and ground state.", "The crystal lies 30 meV per atom above another structure of this formula, one from Alexandria in space group I4/mmm."]}, "run_times": {"this_property": ["r²SCAN single point with electric field gradients (10 atoms, 2,592 k-points): 2.0 min on 16 vCPUs (Intel Xeon).", "r²SCAN single point with electric field gradients on a coarser k-mesh as a check (10 atoms, 1,152 k-points): 36 s on 4 vCPUs (AMD EPYC).", "r²SCAN single point (10 atoms, 500 k-points): 31 s on 4 vCPUs (AMD EPYC).", "Together these used 36 vCPU-minutes."]}}